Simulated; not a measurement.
{"formula": "K2TbErSe4", "space_group": "P2/m", "property": "refractive index and optical absorption", "method": {"name": "r²SCAN+rVV10 by independent particles, moved to HSE06's gap, without excitons, local fields, phonons or spin–orbit coupling", "program": "our DFT code", "known_error": "We have no test with 4f electrons held in the core, and in our tests on 54 other crystals with direct gaps over 1.2 eV, it missed the refractive index measured below the gap by 3% on average."}, "notes": ["The 4f electrons of Tb and Er are held in the core, so every transition from or to them is missing, and the real crystal can absorb light below these onsets.", "The onsets share the error of HSE06's gap. In our tests on six semiconductors with 4f electrons in the core, HSE06's gap was narrower than the measured one, mostly an edge of absorption, by 0.35 eV on average and by up to 0.6.", "The remaining notes are on the crystal's structure and ground state.", "Tb and Er are calculated as trivalent, with their 4f electrons held in the core, so those moments and levels are left out. Their PAW files are pslibrary's, regenerated with an added f projector that was set by agreement with VASP.", "The gap in r²SCAN+rVV10 is usually too narrow, but the 4f levels that are left out, above all Pr's and Tb's, can really lie inside a wide gap, and make the real one narrower still."], "structure": {"cell": {"a": 7.203, "b": 4.157, "c": 7.924, "beta": 107.63}, "sites": [["K", "1a", 0, 0, 0], ["K", "1e", 0.5, 0.5, 0], ["Tb", "1f", 0, 0.5, 0.5], ["Er", "1g", 0.5, 0, 0.5], ["Se", "2m", 0.239, 0, 0.7078], ["Se", "2n", 0.2674, 0.5, 0.2936]], "relaxed_in": "r²SCAN+rVV10", "starting_structure": "a calculated one from the Alexandria database"}, "values": {"refractive_index_at_long_wavelengths": 2.28, "electronic_permittivity": 5.22, "refractive_index_at_589_nm": 2.43, "refractive_index_at_589_nm_by_polarisation": {"perpendicular to the ab plane": 2.31, "along b": 2.48, "along a": 2.48}, "birefringence_at_long_wavelengths": 0.125, "birefringence_at_589_nm": 0.173, "abbe_number": null, "onset_of_direct_absorption_at_1_per_μm_eV": 3.5, "onset_above_band_gap_eV": 0.8, "onset_of_direct_absorption_at_10_per_μm_eV": 3.6, "direct_absorption_at_589_nm_per_μm": 0, "efficiency_of_an_ideal_solar_cell_0.5_μm_thick_by_direct_absorption_percent": 1.2}, "ground_state": {"method": "r²SCAN+rVV10", "program": "our DFT code", "energy_above_hull_meV_per_atom": 0, "magnetic_order_without_4f_moments": "none"}, "notes_on_the_results": {"notes": ["Every transition is moved up by 0.47 eV, which makes the least direct gap 2.71 eV, as in HSE06. That is also its band gap, to within 0.02 eV.", "The transition across r²SCAN+rVV10's least direct gap, at Γ, is weak: its Kane energy 2|p|²/m is 0.01 eV, as a mean over polarisations. That is summed over the 2 transitions within about 0.03 eV of the lowest. The first transition at that point whose mean Kane energy is 1 eV or more lies 0.82 eV higher.", "Direct absorption that is under 1 per μm, but can still matter in a thick piece, begins at the least direct gap of 2.71 eV.", "Some polarisation reaches 1 per μm at 3.49 eV, and at 3.57 eV all of them do, a spread of 0.09 eV. The first polarisation lies along b and the last perpendicular to the ab plane, 90° apart.", "Up to 10 eV, the mean ε₂, smoothed by 0.1 eV, has peaks of 9.4 at 4.1 eV, 8.2 at 6.6 eV and 8.1 at 7.7 eV.", "The mean index rises by 0.1270 from 656 to 486 nm, for an Abbe number of 11.3, which doesn't count, since the crystal absorbs at or near those wavelengths.", "Sunlight (AM1.5G) offers 4.0 mA/cm² above the band gap of 2.70 eV, of which a film 500 nm thick on a mirror, with no reflection at its front, absorbs 0.6. With only the radiative loss of a perfect absorber with that gap, a film's efficiency would be 1.2%."]}, "run_times": {"this_property": ["Our DFT code, HSE06 single point with band energies (8 atoms, 50 k-points, bands at 5 k-points): 3.0 min on 16 vCPUs (Intel Xeon).", "Our DFT code, r²SCAN+rVV10 single point with independent-particle optics (8 atoms, 80 k-points, 103 bands, k·p interpolation between the k-points): 99 s on 4 vCPUs (Intel Xeon).", "Our DFT code, r²SCAN+rVV10 single point with independent-particle optics (8 atoms, 80 k-points, 1 k-point for the optics, 26 empty bands): 40 s on 4 vCPUs (Intel Xeon).", "Together these used 57 vCPU-minutes."]}}